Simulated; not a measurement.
{"formula": "C12H8F12I2N2", "space_group": "P-1", "property": "band gap", "method": {"name": "HSE06, without phonons or spin–orbit coupling, but for the values that name the coupling", "program": "dft", "known_error": "In our tests on crystals of molecules or rare-gas atoms, HSE06's gap was 2 to 4.6 eV narrower than our G₀W₀'s and 3.8 narrower than one measured band gap, though 0.3 above one edge of absorption."}, "notes": ["The change that spin–orbit coupling makes to the gap is from HSE06 made self-consistent with it.", "Coordinates of k are in the reciprocal axes of the conventional cell."], "values": {"band_gap_eV": 5.37, "gap_type": "indirect", "valence_top_at": "Γ", "conduction_bottom_at": "zone-boundary point k = (0.5, 0, 0.5)", "least_direct_gap_eV": 5.43, "least_direct_gap_at": "zone-boundary point k = (0.5, 0.5, 0)", "band_gap_with_spin_orbit_eV": 5.11, "least_direct_gap_with_spin_orbit_eV": 5.18}, "structure": {"cell": {"a": 5.194, "b": 6.682, "c": 13.685, "alpha": 74.67, "beta": 84.75, "gamma": 73.86}, "sites": [["C", "2i", 0.02, 0.29, 0.0964], ["C", "2i", 0.0323, 0.7369, 0.3245], ["C", "2i", 0.0617, 0.0356, 0.5405], ["C", "2i", 0.1518, 0.8329, 0.396], ["C", "2i", 0.2998, 0.1844, 0.0834], ["C", "2i", 0.3507, 0.0532, 0.0039], ["H", "2i", 0.2401, 0.9303, 0.0247], ["H", "2i", 0.2777, 0.1593, 0.9305], ["H", "2i", 0.3751, 0.0816, 0.157], ["H", "2i", 0.408, 0.309, 0.0621], ["N", "2i", 0.2031, 0.6237, 0.8941], ["I", "2i", 0.3496, 0.5729, 0.2359], ["F", "2i", 0.1003, 0.4016, 0.6203], ["F", "2i", 0.1421, 0.1036, 0.7381], ["F", "2i", 0.227, 0.1558, 0.4925], ["F", "2i", 0.2039, 0.8593, 0.6056], ["F", "2i", 0.2919, 0.9664, 0.339], ["F", "2i", 0.3194, 0.6696, 0.4587]], "relaxed_in": "r²SCAN+rVV10", "starting_structure": "a measured one from the Crystallography Open Database"}, "ground_state": {"method": "r²SCAN+rVV10", "program": "dft", "energy_above_hull_meV_per_atom": 312, "band_gap_eV": 4.47, "band_gap_with_spin_orbit_eV": 4.22, "magnetic_order": "none"}, "run_times": {"this_property": ["HSE06 single point with band energies, 2 runs (36 atoms): 20 s (18 k-points, bands at 8 k-points) and 22 s (12 k-points, bands at 3 k-points) on 16 vCPUs (AMD EPYC).", "HSE06+SOC single point with band energies (36 atoms, 12 k-points, bands at 3 k-points): 3.0 min on 32 vCPUs (Intel Xeon).", "Together these used 1.8 vCPU-hours."]}}